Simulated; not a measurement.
{"material": "amorphous Fe₇₀B₂₅Ni₅", "nominal_atomic_percent": {"B": 25.0, "Fe": 70.0, "Ni": 5.0}, "how_its_cells_were_made": "The learned potential PET-OMat-S 1.0 cooled 4 melts of about 100 atoms (starting temperature 2400 to 2500 K) at 66 to 69 K/ps, with its pressure corrected to DFT's, to 45% of their starting temperature, and then to 300 K in a few ps. VASP, in r²SCAN at one k-point, with collinear spin from a ferromagnetic start, then relaxed each glass's atoms and volume at 0 K. So fast a quench leaves more disorder than a real glass has, and the composition may really crystallise or unmix.", "cell": "Number 4 of 4. One cell's values scatter about the glass's.", "atoms_in_the_cell": {"B": 26, "Fe": 72, "Ni": 5}, "structure": {"method": "A learned potential's quench, relaxed in r²SCAN by VASP.", "cubic_cell_side_angstrom": 10.131, "positions_angstrom": {"B": [[4.43, 1.19, 3.78], [9.99, 10.11, 3.38], [10.12, 2.98, 0.4], [10.05, 3.34, 5.45], [0.63, 3.97, 1.8], [3.46, 4.15, 3.55], [7.49, 3.29, 7.52], [6.19, 4.7, 5.1], [8.81, 0.58, 8.74], [0.43, 7.29, 4.34], [0.73, 7.72, 0.97], [5.8, 5.69, 9.0], [7.54, 9.52, 9.03], [8.6, 2.1, 0.96], [9.18, 6.42, 3.8], [4.35, 3.78, 1.98], [2.4, 5.95, 6.23], [2.54, 6.94, 7.69], [2.48, 0.89, 0.94], [5.09, 1.34, 8.88], [8.13, 0.21, 5.71], [7.3, 7.24, 6.66], [4.52, 9.09, 6.71], [2.44, 4.48, 9.33], [3.93, 7.59, 3.78], [8.55, 5.85, 2.29]], "Fe": [[8.62, 2.65, 9.14], [6.33, 3.45, 1.23], [0.75, 10.03, 7.96], [7.23, 7.41, 8.83], [4.66, 9.46, 4.59], [0.62, 7.64, 8.78], [5.82, 0.81, 2.34], [4.78, 5.77, 2.7], [9.34, 1.64, 4.45], [1.01, 7.7, 6.34], [2.85, 7.48, 1.86], [3.5, 2.3, 5.17], [6.6, 6.03, 0.91], [8.74, 9.04, 7.38], [7.31, 7.27, 2.95], [2.13, 9.03, 0.02], [3.46, 9.92, 2.48], [6.87, 1.09, 0.05], [0.09, 9.74, 5.45], [1.24, 5.4, 7.81], [3.95, 5.33, 7.89], [4.35, 4.71, 0.11], [0.97, 2.88, 8.47], [5.33, 3.22, 3.81], [2.52, 4.87, 1.73], [3.51, 7.57, 5.8], [6.99, 8.78, 0.85], [4.55, 0.93, 6.9], [5.27, 7.25, 7.41], [0.21, 1.94, 2.26], [9.11, 6.51, 7.45], [6.95, 1.18, 7.59], [8.6, 0.27, 1.85], [1.42, 3.52, 3.87], [4.48, 9.77, 0.41], [7.66, 3.23, 5.41], [9.16, 1.69, 6.9], [4.76, 7.33, 10.02], [6.28, 1.27, 5.0], [9.3, 4.16, 3.54], [4.21, 5.03, 5.39], [9.35, 4.19, 7.19], [5.28, 8.23, 2.4], [0.55, 6.04, 2.33], [1.3, 1.79, 6.24], [2.55, 9.85, 6.11], [7.89, 4.94, 9.14], [5.46, 3.2, 6.54], [5.9, 3.38, 8.91], [8.65, 4.19, 1.23], [3.14, 2.26, 2.58], [7.67, 2.32, 2.88], [1.94, 8.55, 3.92], [0.43, 1.02, 10.07], [7.37, 9.58, 3.76], [8.97, 6.77, 0.48], [7.01, 4.81, 3.22], [2.47, 6.51, 9.85], [2.05, 2.89, 0.48], [2.14, 3.94, 6.19], [2.47, 6.04, 4.08], [0.38, 4.98, 9.92], [3.45, 3.0, 8.14], [2.82, 0.9, 8.88], [8.05, 5.66, 5.33], [4.35, 2.08, 0.5], [9.38, 9.08, 10.11], [8.6, 7.97, 5.16], [6.51, 9.13, 6.19], [6.61, 5.25, 7.11], [1.73, 0.89, 4.0], [5.93, 7.0, 4.89]], "Ni": [[0.36, 5.48, 5.32], [3.23, 8.65, 8.16], [5.6, 9.46, 8.55], [1.06, 9.74, 1.87], [9.6, 8.22, 2.73]]}}, "density": {"method": "The volume that VASP's r²SCAN gave after the learned potential's quench.", "known_error": "Against 31 measured amorphous metals it was 3% high on average, and its root-mean-square error in a change was 9%.", "g_per_cm3": 7.34}}